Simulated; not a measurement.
{"formula": "Ca6PdZn5", "space_group": "Cmmm", "property": "electric field gradients and quadrupole couplings", "method": {"name": "r²SCAN", "program": "dft", "known_error": "In our tests on 74 crystals, 83 quadrupole couplings of various elements lay typically 10% from the measured ones, and within 25% four times in five, though small ones can be far off."}, "caution": "Some of these results are doubtful; see the notes after them.", "structure": {"cell": {"a": 5.128, "b": 15.378, "c": 7.252}, "sites": [["Ca", "4k", 0, 0, 0.2429], ["Ca", "8n", 0, 0.3365, 0.2469], ["Pd", "2b", 0.5, 0, 0], ["Zn", "2c", 0.5, 0, 0.5], ["Zn", "4i", 0, 0.1719, 0], ["Zn", "4j", 0, 0.1674, 0.5]], "relaxed_in": "r²SCAN", "starting_structure": "a calculated one from the Alexandria database"}, "values": {"sites": null}, "ground_state": {"method": "r²SCAN", "program": "dft", "energy_above_hull_meV_per_atom": 55, "magnetic_order": "none"}, "notes_on_the_results": {"notes": ["The gradients are for atoms at rest. Vzz is the tensor's principal value of largest size, in 10²¹ V/m², and η its asymmetry. C_Q is the size of eQVzz/h, for ⁶⁷Zn, which has spin 5/2 and Q = +122 mb (Stone, IAEA, INDC(NDS)-0833, 2021). A site's number counts its element's sites in the structure's order. None is given as a value, since a gradient at Zn didn't settle.", "At Zn1, Vzz = +0.98 along c and η = 0.34, so ⁶⁷Zn has C_Q = 2.90 MHz and its highest NQR line at 0.852 MHz. A coarser mesh of k-points changes it by 6%.", "The gradient at Zn2 didn't settle, since its Vzz of about +0.43 changes by 0.11 on a coarser mesh of k-points.", "At Zn3, Vzz = +0.109 along a and η = 0.74, so ⁶⁷Zn has C_Q = 0.320 MHz and its highest NQR line at 0.088 MHz. A coarser mesh of k-points changes it by 33%.", "Vzz at other sites: Ca1 +0.40, Ca2 −0.26, Pd −0.40. Vzz at Ca2 and Pd is unsure, since it changes much with the k-points.", "At another element's site that isn't called unsure, a coarser mesh of k-points may change the gradient by up to a quarter, or by 0.04 × 10²¹ V/m² where it is small."]}, "run_times": {"this_property": ["r²SCAN single point with electric field gradients, 2 runs (12 atoms): 13 s (320 k-points) and 17 s (648 k-points) on 16 vCPUs (AMD EPYC)."]}}